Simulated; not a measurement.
{"formula": "Ni14RhGe", "space_group": "Amm2", "property": "magnetic ground state among collinear orders", "method": {"name": "r²SCAN", "program": "dft", "known_error": "On metals of V to Ni other than oxides and halides in our tests, it told rightly whether a magnet has a net moment or is an antiferromagnet in 82 of 96, made strong magnets' net moments 14% too large on average, and gave moments to 13 of 22 that have no magnetic order. Its competing phases and elements may have used any of our builds. Put on one zero, their energies agreed within 0.13 meV per atom in nine of ten, but about one magnetic run in fifty ended in another state."}, "notes": ["The moments are spins alone, and a site's is that within a sphere whose radius is about 0.4 of its atom's shortest bond.", "A label such as Ni1 counts that element's sites, in the structure's order.", "Moments that are too large can reverse the polarisation's sign, as they do in iron.", "In our tests r²SCAN made most magnetic metals' net moments too large, a few by over half. A weak moment can be several times too large, and even a large one may not be real."], "caution": "Some of these results are doubtful; see the notes after them.", "values": {"magnetic_order": "ferromagnetic", "kind_of_order_is_decided_in_this_method": true, "net_moment_μB_per_formula_unit": 10.0, "magnetisation_T": 0.66, "site_moments_μB": {"Ni1": 0.82, "Ni2": 0.76, "Ni3": 0.83, "Ni4": 0.72, "Ni5": 0.82, "Ni6": 0.57, "Ni7": 0.76, "Rh": 0.44}, "spin_polarisation_at_fermi_level_percent": -68, "list_of_orders": [{"order": "parallel spins", "energy_meV_per_magnetic_atom": 0}, {"order": "no moments", "energy_meV_per_magnetic_atom": 86}]}, "structure": {"cell": {"a": 8.157, "b": 4.959, "c": 8.673}, "sites": [["Ni", "2a", 0, 0, 0], ["Ni", "2a", 0, 0, 0.4996], ["Ni", "4c", 0.2438, 0, 0.664], ["Ni", "4c", 0.2482, 0, 0.1655], ["Ni", "4d", 0, 0.2495, 0.2491], ["Ni", "4e", 0.5, 0.2486, 0.5792], ["Ni", "8f", 0.244, 0.2487, 0.4165], ["Rh", "2b", 0.5, 0, 0.828], ["Ge", "2b", 0.5, 0, 0.3296]], "relaxed_in": "r²SCAN", "starting_structure": "a calculated one from the Alexandria database"}, "ground_state": {"method": "r²SCAN", "program": "dft", "energy_above_hull_meV_per_atom": 52}, "notes_on_the_results": {"notes": ["By their coarse meshes of k-points, the list's energies can be several meV off.", "The polarisation is averaged over about 0.1 eV, and is negative since it favours the minority spin.", "This is the lowest state found from 13 collinear starts. The list's distances and energies, per Ni or Rh atom, are from rougher runs with fewer k-points, on the structure relaxed from parallel spins. With the two compared states relaxed and with the full k-points, the best other state lies 84 meV per Ni or Rh atom higher."]}}